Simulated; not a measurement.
{"formula": "Ba13Au2", "space_group": "P-1", "property": "orbital make-up of the electronic states", "method": {"name": "r²SCAN, with Löwdin's projections of the states", "program": "our DFT code", "known_error": "In our tests on 61 crystals, our DFT code and VASP agreed within 0.05 eV on a centre and 1 point on a share nine times in ten, but another choice of orbitals often changes a share by 10 to 60% of itself, and typically moves a centre by 0.1 eV, or by 0.3 for an early metal's d and 0.7 for a metal's p."}, "notes": ["Our DFT code projects the states on free atoms' orbitals, made orthogonal by Löwdin's method, and our own script averages over energy, so counts and shares are approximate.", "A shell's centre is the mean energy of the middle 80% of its filled states, over all its element's atoms, and its marks are the means around their 10% and 90% points. Its count includes its share of the bonds, so a formally empty shell has one too.", "Energies are from the Fermi level, and states are counted down to −12 eV, or −17 for Ba 5p. A shell may have gaps between its marks, so its centre is a mean and needn't be a level. Weight in a distant band can pull a mark far out, and the centre too.", "These states are calculated without spin–orbit coupling, which would split Au 5d and Ba 5p.", "The remaining notes are on the crystal's structure and ground state.", "r²SCAN can give a metal moments that are too large, or that the real one lacks, and can choose the wrong order."], "caution": "The crystal's structure or ground state is in some doubt; see the notes after the results.", "values": {"filled_shells": {"Ba 5p": {"electrons_per_atom": 6.0, "centre_eV": -14.79, "lower_mark_eV": -15.0, "upper_mark_eV": -14.6}, "Au 5d": {"electrons_per_atom": 9.8, "centre_eV": -4.9, "lower_mark_eV": -4.9, "upper_mark_eV": -4.8}}, "shares_at_the_fermi_level_percent": null}, "structure": {"cell": {"a": 7.964, "b": 10.465, "c": 12.326, "alpha": 64.77, "beta": 84.48, "gamma": 81.68}, "sites": [["Ba", "1a", 0, 0, 0], ["Ba", "2i", 0.0877, 0.8493, 0.6934], ["Ba", "2i", 0.1507, 0.6917, 0.3855], ["Ba", "2i", 0.2361, 0.5348, 0.0774], ["Ba", "2i", 0.3052, 0.3808, 0.7707], ["Ba", "2i", 0.3794, 0.23, 0.4641], ["Ba", "2i", 0.4559, 0.0775, 0.1549], ["Au", "2i", 0.195, 0.1153, 0.7317]], "relaxed_in": "r²SCAN", "starting_structure": "a calculated one from the Alexandria database"}, "ground_state": {"method": "r²SCAN", "program": "our DFT code", "energy_above_hull_meV_per_atom": 0, "magnetic_order": "ferromagnetic", "kind_of_order_is_decided_in_this_method": false}, "notes_on_the_results": {"notes": ["A run for this analysis departs from the ground state's: a moment differs by 0.18 μB. So one of the two isn't converged, or they are in different states. For that reason its figures, which follow, don't count as the crystal's values. States at the Fermi level, per eV and per atom of each element: Ba 5d 0.900 and Au 5d 0.035. So the states there are 82% Ba 5d and 18% in other orbitals. The d shell of Ba is wide enough to take in part of its neighbours' states, so its share can be too high. All the states, of both spins, per eV and atom: 0.953 at the Fermi level. Below it they average 0.955 over 0.3 eV and 0.885 over 1.5 eV, and above it 1.257 and 1.889. Within 1.5 eV of the Fermi level, and averaged over about 0.1 eV, that density is highest (2.32) at +0.65 eV. It is lowest (0.41) at −1.45 eV.", "The remaining notes are on the crystal's structure and ground state.", "The magnetic order is undecided, since no order with opposed spins was tried."]}, "run_times": {"this_property": ["Our DFT code, r²SCAN single point with density of states, 7 runs (15 atoms, 378-point k-mesh for the density of states, spin-polarised): from 9.1 min (80 k-points) to 49 min (210 k-points) on 32 vCPUs, summing to 2.8 h.", "Our DFT code, r²SCAN single point with density of states, with its SCF unconverged, 3 runs (15 atoms, 378-point k-mesh for the density of states, spin-polarised): from 11 min (80 k-points) to 28 min (210 k-points) on 16 vCPUs (AMD EPYC), summing to 51 min.", "Together these used 103 vCPU-hours.", "Of these, the runs added for the analysis of the shells (methods run: r²SCAN) used 56 vCPU-hours.", "Of these, the runs added for the analysis of the Fermi level (methods run: r²SCAN) used 47 vCPU-hours.", "A calculation may also rest on runs that weren't added for it."]}}